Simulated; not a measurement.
{"formula": "KBaVO4", "space_group": "Pnma", "property": "band gap", "method": {"name": "HSE06, without phonons or spin–orbit coupling, but for the values that name the coupling", "program": "dft"}, "notes": ["HSE06's band edges were sought on its k-mesh, at points where the ground state's bands lie at or near their edges, and where its own levels pointed to a narrower gap. So a place that symmetry doesn't fix is usually taken from those bands, and is only rough.", "Coordinates of k are in the reciprocal axes of the conventional cell."], "structure": {"cell": {"a": 7.772, "b": 5.887, "c": 10.393}, "sites": [["K", "4c", 0.1607, 0.25, 0.0768], ["Ba", "4c", 0.4932, 0.25, 0.8051], ["V", "4c", 0.2304, 0.25, 0.4177], ["O", "4c", 0.0114, 0.25, 0.4238], ["O", "4c", 0.308, 0.25, 0.5726], ["O", "8d", 0.2015, 0.5104, 0.8398]], "relaxed_in": "r²SCAN", "starting_structure": "a measured one from the Crystallography Open Database"}, "values": {"band_gap_eV": 5.64, "gap_type": "indirect, but nearly direct", "valence_top_at": "Γ", "conduction_bottom_at": "zone-boundary point k = (0, 0.5, 0.5)", "least_direct_gap_eV": 5.65, "least_direct_gap_at": "near k = (0.12, 0, 0)", "band_gap_with_spin_orbit_eV": 5.64}, "ground_state": {"method": "r²SCAN", "program": "dft", "energy_above_hull_meV_per_atom": 0, "band_gap_eV": 4.41, "magnetic_order": "none"}, "notes_on_the_results": {"notes": ["Spin–orbit coupling doesn't change the gap in r²SCAN on this structure, and so is taken not to change HSE06's."], "on_the_method": {"known_error": "In our tests on 35 oxides of early transition metals to which it gave over 4 eV, HSE06's gap was always wider than the measured one, mostly an edge of absorption, by 1.0 eV on average."}}, "run_times": {"this_property": ["HSE06 single point with band energies (28 atoms, 18 k-points, bands at 8 k-points): 51 s on 16 vCPUs (AMD EPYC).", "r²SCAN+SOC single point with band energies (28 atoms, 24 k-points, with a search for the band edges over many further k-points): 41 s on 16 vCPUs (AMD EPYC).", "Together these used 25 vCPU-minutes.", "Of these, the runs added for a study of the band edges with spin–orbit coupling (methods run: r²SCAN+SOC) used 11 vCPU-minutes.", "A calculation may also rest on runs that weren't added for it."]}}